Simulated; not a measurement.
{"formula": "LiOsF6", "space_group": "R-3", "property": "effective masses", "method": {"name": "r²SCAN without spin–orbit coupling or phonons, as the bare bands' conductivity masses, averaged over each edge's carriers at 300 K", "program": "The DFT code and BoltzTraP2 26.3.1", "known_error": "We have no test on magnets or on bands as narrow as its electrons' and holes', whose masses depend strongly on the functional, and whose real carriers often hop as small polarons."}, "notes": ["A carrier's mass is the harmonic mean over directions.", "The distance to the next band is the least at one k-point, among the states within 0.1 eV of the edge.", "The masses are averaged over magnetic domains.", "Spin–orbit coupling on its heavy atoms can change the masses markedly.", "The moments are held in their order, which a real crystal may have lost at 300 K. Another order, even of nearly the same energy, can halve or double a heavy mass.", "The remaining notes are on the crystal's structure and ground state.", "With spin–orbit coupling a gap in r²SCAN is usually too narrow, so it needn't be nearer the real one than the gap without.", "The magnetic orders were compared without spin–orbit coupling, which is strong on Os, and can change which is lowest.", "r²SCAN can choose the wrong magnetic order, or give one to a crystal that really has none."], "caution": "Some of these results are doubtful; see the notes after them.", "structure": {"cell": {"a": 5.052, "c": 13.583}, "sites": [["Li", "3a", 0, 0, 0], ["Os", "3b", 0, 0, 0.5], ["F", "18f", 0.0117, 0.3822, 0.2471]], "relaxed_in": "r²SCAN", "starting_structure": "a calculated one from the Materials Project"}, "values": {"electron_mass_mₑ": 22, "electron_masses_by_direction_mₑ": {"in the ab plane": 25, "along c": 18}, "electron_density_of_states_mass_mₑ": 15, "effective_density_of_conduction_states_at_300_K_per_cm3": 1.4e+21, "distance_to_the_next_conduction_band_of_its_spin_eV": 0.0, "hole_mass_mₑ": 9.4, "hole_masses_by_direction_mₑ": {"in the ab plane": 11, "along c": 7.4}, "hole_density_of_states_mass_mₑ": 9.4, "effective_density_of_valence_states_at_300_K_per_cm3": 7.3e+20, "distance_to_the_next_valence_band_of_its_spin_eV": 0.03}, "ground_state": {"method": "r²SCAN", "program": "dft", "energy_above_hull_meV_per_atom": 0, "magnetic_order": "antiferromagnetic"}, "notes_on_the_results": {"notes": ["The gap of these bands, 2.06 eV, is well under HSE06's, 3.60, so their edges may be other states than the real ones, or have other shapes.", "The magnetic cell is twice as large as the crystal's primitive cell. That folds the bands, so the next band can be the same one, brought from another wavevector.", "The remaining notes are on the crystal's structure and ground state.", "Without a U, the gap in r²SCAN of a compound with moments on an open d shell can be several times too narrow."]}, "run_times": {"this_property": ["r²SCAN single point with band energies, 4 runs (16 atoms, 216 k-points, spin-polarised): from 29 s (bands at 320 k-points) to 35 s (bands at 312 k-points) on 16 vCPUs, summing to 2.1 min.", "BoltzTraP2, band interpolation and Boltzmann transport (16 atoms, 12 bands, 404 irreducible k-points): 7 s on 4 vCPUs (AMD EPYC).", "Together these used 34 vCPU-minutes."]}}